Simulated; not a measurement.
{"formula": "CoFeP4O12", "space_group": "C2/c", "property": "a calculation that gave no result", "of": {"calculation": "a core-hole calculation", "settings": {"element": "O", "functional": "r2scan+u"}}, "method": {"name": "a core-hole calculation in r²SCAN+U, for the crystal as relaxed in r²SCAN+U (U = 2.3 eV on Co and 2.5 eV on Fe)", "program": "dft"}, "notes": ["The remaining notes are on the crystal's structure and ground state.", "In our tests on oxides, the gap in r²SCAN with a U missed measured ones by 0.5 eV on average, and was about as often too wide as too narrow.", "r²SCAN+U can choose the wrong magnetic order, or give one to a crystal that really has none."], "structure": {"cell": {"a": 11.861, "b": 8.359, "c": 9.96, "beta": 118.56}, "sites": [["Co", "4c", 0.25, 0.25, 0], ["Fe", "4e", 0, 0.5524, 0.25], ["P", "8f", 0.01, 0.2348, 0.4773], ["P", "8f", 0.195, 0.0065, 0.6968], ["O", "8f", 0.0344, 0.3757, 0.4069], ["O", "8f", 0.0482, 0.2561, 0.918], ["O", "8f", 0.0756, 0.1093, 0.1538], ["O", "8f", 0.142, 0.1399, 0.5658], ["O", "8f", 0.2044, 0.4168, 0.824], ["O", "8f", 0.2322, 0.0761, 0.8479]], "relaxed_in": "r²SCAN+U (U = 2.3 eV on Co and 2.5 eV on Fe)", "starting_structure": "a guess, made by putting other elements into another crystal's structure, and relaxing or resizing it with learned potentials"}, "ground_state": {"method": "r²SCAN+U", "program": "dft", "energy_above_hull_meV_per_atom": 0, "magnetic_order": "antiferromagnetic"}, "notes_on_the_results": {"notes": ["The DFT code gave no binding energy, since with the hole the supercell's moments or occupations changed by more than it allows for a hole."]}, "run_times": {"this_calculation": ["r²SCAN+U single point (72 atoms, 6 k-points, spin-polarised): 16 s on 16 vCPUs (AMD EPYC).", "PBEsol+U DFPT permittivity and Born charges with their ground state (72 atoms, 24 k-points, 32-point k-mesh for the field's response in a reduced basis, spin-polarised): 18 min on 32 vCPUs (AMD EPYC).", "pydefect, image-charge correction: 1 s on 4 vCPUs (Intel Xeon).", "r²SCAN+U ΔSCF core-level binding energy from a ground state and a core-hole run, with its final state rejected (72 atoms, 6 k-points, spin-polarised): 5.2 min on 16 vCPUs (AMD EPYC).", "Together these used 11 vCPU-hours."]}}